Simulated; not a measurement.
{"material": "Cr(110) on Si-ended Mo₃Si(110) (A15 structure)", "family": "metal films on silicides and a germanide", "design": {"metal": "Cr(110)", "substrate": "Mo3Si(110):Si"}, "interface": "Cr(110) on Si-ended Mo₃Si(110) (A15 structure)", "metal_structure": "bcc", "model": "A clean film on a clean face, at 0 K. It is strained to a common cell with at least six of its atoms to a layer, and never to a smaller one or a multiple of that, even where the two lattices match, so it usually meets the face at many different sites. The work of adhesion is the work to part them, or twice the metal's surface energy if that is less. The contact angle follows from it by the Young–Dupré equation.", "method": "r²SCAN+rVV10 with PAW at 450 eV, in our DFT code. The learned potential PET-MAD searched for the face's reconstruction and the film's placing, and DFT relaxed the lowest that it found, with the ceramic's lower half held and the film's outer layers rigid. There is no dipole correction. Each material's crystal and surface energy, and an insulator's band edges, were calculated once beforehand, and aren't among this design's timed runs.", "check_against_measurements": {"summary": "No measurement of wetting was found for these crystals, so the values are unchecked. On insulating oxides and halides, the same method's changes were 0.73 J/m² off, against 0.84 for predicting none.", "properties": {}}, "warnings": ["This face's ending names its highest atoms, or an ionic crystal's highest cation, which needn't make up its whole outer plane.", "This method makes chromium far too magnetic, with 2.4 to 2.8 μB inside test films and a lattice constant of 2.945 Å in our DFT code, and 2.7 μB and 2.950 Å for the crystal in VASP, against a measured 0.62 μB and 2.884 Å (as quoted by Harris-Lee et al. 2021, arXiv:2103.02532). Held nonmagnetic, in cells of other strains, its surface energy was a quarter higher, and its work to part about 0.1 J/m² higher on three oxides and 1.0 higher on one nitride. So its values needn't be real chromium's.", "The pair was screened for reactions by a potential with no spin, which can miss this metal's."], "caution": "Some of these results are doubtful; see the notes after them.", "work_of_adhesion_J_per_m2": 4.1, "work_to_part_J_per_m2": 4.1, "work_to_part_before_sides_relax_J_per_m2": 4.3, "work_to_part_by_PET_MAD_J_per_m2": 4.68, "given_back_as_sides_relax_J_per_m2": {"film": 0.09, "ceramic": 0.11}, "contact_angle_degrees": 72, "metal_surface_energy_J_per_m2": 3.13, "ceramic_surface_energy_mean_of_both_faces_J_per_m2": 3.19, "first_layer_above_highest_ceramic_atom_angstrom": 1.86, "first_layer_to_nearest_ceramic_atom": {"Cr–Mo": {"least_angstrom": 2.74, "mean_angstrom": 2.92, "film_atoms": 16, "film_atoms_near_the_least": 14, "near_means_within_angstrom": 0.35}, "Cr–Si": {"least_angstrom": 2.38, "mean_angstrom": 2.5, "film_atoms": 16, "film_atoms_near_the_least": 15, "near_means_within_angstrom": 0.35}}, "in_the_top_angstrom_of_a_cell_of_the_bare_face": "2 Si and 2 Mo", "area_angstrom2": 100.8, "film_principal_strains": [0.0135, 0.0135], "angle_as_laid_between_film_shortest_in_plane_bond_and_face_shortest_repeat_degrees": 19.5, "k_mesh": [3, 2, 1], "crystals": ["Mo₃Si is indexed in Pm-3n, with a = 4.874 Å, as DFT relaxed it. It started from the Crystallography Open Database's entry 1539541, which PET-MAD relaxed first."], "structure_relaxed_by_PET_MAD": {"cell_angstrom": [[-6.893, 4.874, 0.0], [-6.893, -9.748, 0.0], [0.0, 0.0, 27.796]], "elements": ["Mo", "Mo", "Mo", "Mo", "Mo", "Mo", "Mo", "Mo", "Mo", "Mo", "Mo", "Mo", "Mo", "Mo", "Mo", "Mo", "Mo", "Mo", "Si", "Si", "Si", "Si", "Si", "Si", "Mo", "Mo", "Mo", "Mo", "Mo", "Mo", "Mo", "Mo", "Mo", "Mo", "Mo", "Mo", "Mo", "Mo", "Mo", "Mo", "Mo", "Mo", "Si", "Si", "Si", "Si", "Si", "Si", "Mo", "Mo", "Mo", "Mo", "Mo", "Mo", "Mo", "Mo", "Mo", "Mo", "Mo", "Mo", "Mo", "Mo", "Mo", "Mo", "Mo", "Mo", "Si", "Si", "Si", "Si", "Si", "Si", "Cr", "Cr", "Cr", "Cr", "Cr", "Cr", "Cr", "Cr", "Cr", "Cr", "Cr", "Cr", "Cr", "Cr", "Cr", "Cr", "Cr", "Cr", "Cr", "Cr", "Cr", "Cr", "Cr", "Cr", "Cr", "Cr", "Cr", "Cr", "Cr", "Cr", "Cr", "Cr", "Cr", "Cr", "Cr", "Cr", "Cr", "Cr", "Cr", "Cr", "Cr", "Cr", "Cr", "Cr", "Cr", "Cr", "Cr", "Cr", "Cr", "Cr", "Cr", "Cr", "Cr", "Cr", "Cr", "Cr", "Cr", "Cr", "Cr", "Cr", "Cr", "Cr", "Cr", "Cr"], "positions_angstrom": [[-9.692, -2.466, 5.5], [-9.692, -7.34, 5.5], [-2.799, -2.466, 5.5], [-7.54, -4.854, 5.501], [-0.647, 0.02, 5.501], [-7.54, 0.02, 5.501], [-12.064, -3.655, 6.388], [-5.171, 1.219, 6.388], [-5.171, -3.655, 6.388], [-5.169, -6.092, 6.397], [-12.062, -6.092, 6.397], [-5.169, -1.218, 6.397], [-7.81, -2.436, 6.957], [-7.81, -7.31, 6.957], [-7.81, 2.439, 6.957], [-9.422, -4.875, 6.958], [-2.529, -0.001, 6.958], [-9.422, -0.001, 6.958], [-6.9, -4.874, 8.002], [-0.007, 0.001, 8.002], [-6.9, 0.001, 8.002], [-10.332, -2.438, 8.001], [-10.332, -7.312, 8.001], [-3.439, -2.438, 8.001], [-6.081, -7.311, 8.815], [-6.081, 2.437, 8.815], [-6.081, -2.437, 8.815], [-11.152, -4.874, 8.815], [-4.259, -0.0, 8.815], [-4.259, -4.874, 8.815], [-8.616, -3.656, 9.665], [-1.723, 1.218, 9.665], [-8.616, 1.218, 9.665], [-8.616, -1.218, 9.665], [-8.616, -6.093, 9.665], [-1.723, -1.218, 9.665], [-11.217, -2.424, 10.55], [-4.337, 2.433, 10.574], [-4.331, -2.445, 10.57], [-12.911, -4.886, 10.551], [-6.01, 0.009, 10.573], [-6.004, -4.868, 10.576], [-10.324, -4.878, 11.401], [-3.434, 0.004, 11.432], [-3.449, -4.859, 11.455], [-6.906, -7.303, 11.402], [-6.888, 2.426, 11.455], [-6.903, -2.437, 11.432], [-9.419, -2.423, 12.254], [-9.403, -7.324, 12.248], [-2.523, -2.438, 12.268], [-7.83, -4.862, 12.25], [-0.921, -0.014, 12.255], [-7.817, 0.001, 12.27], [-12.062, -3.655, 12.995], [-5.141, 1.208, 13.178], [-5.196, -3.646, 13.176], [-5.198, -6.079, 13.094], [-12.034, -6.108, 13.09], [-5.171, -1.219, 13.062], [-7.628, -2.456, 14.15], [-7.532, -7.324, 14.086], [-7.638, 2.471, 14.173], [-9.701, -4.86, 14.086], [-2.709, 0.019, 14.152], [-9.595, -0.032, 14.173], [-7.103, -4.906, 14.639], [0.055, 0.033, 14.582], [-6.956, 0.007, 14.626], [-10.393, -2.469, 14.583], [-10.132, -7.278, 14.637], [-3.384, -2.442, 14.625], [-8.617, 1.218, 16.344], [-12.066, 3.652, 16.053], [-10.367, -1.151, 16.48], [-13.692, 1.302, 16.497], [-12.063, -3.658, 16.114], [-15.51, -1.221, 16.385], [-13.761, -6.162, 16.481], [-17.327, -3.741, 16.496], [-9.402, 3.642, 16.45], [-5.992, 1.271, 16.39], [-11.24, 1.164, 16.391], [-7.828, -1.209, 16.449], [-12.879, -1.316, 16.349], [-9.312, -3.682, 16.378], [-14.813, -3.631, 16.378], [-11.246, -5.997, 16.353], [-10.37, 2.419, 18.276], [-6.863, 0.014, 18.275], [-12.079, -0.018, 18.308], [-8.62, -2.442, 18.313], [-13.757, -2.447, 18.243], [-10.368, -4.869, 18.244], [-15.507, -4.876, 18.314], [-12.048, -7.299, 18.308], [-7.739, 2.418, 18.33], [-11.212, 4.843, 18.292], [-9.494, 0.012, 18.33], [-12.914, 2.464, 18.294], [-11.187, -2.466, 18.273], [-14.615, -0.012, 18.302], [-12.938, -4.849, 18.273], [-16.404, -2.43, 18.303], [-8.618, 1.215, 20.214], [-12.065, 3.652, 20.214], [-10.342, -1.222, 20.214], [-13.788, 1.215, 20.214], [-12.065, -3.659, 20.214], [-15.511, -1.222, 20.214], [-13.788, -6.096, 20.214], [-17.235, -3.659, 20.214], [-9.48, 3.652, 20.214], [-6.034, 1.215, 20.214], [-11.203, 1.215, 20.214], [-7.757, -1.222, 20.214], [-12.926, -1.222, 20.214], [-9.48, -3.659, 20.214], [-14.65, -3.659, 20.214], [-11.203, -6.096, 20.214], [-10.342, 2.434, 22.296], [-6.895, -0.003, 22.296], [-12.065, -0.003, 22.296], [-8.618, -2.44, 22.296], [-13.788, -2.44, 22.296], [-10.342, -4.878, 22.296], [-15.511, -4.878, 22.296], [-12.065, -7.314, 22.296], [-7.757, 2.434, 22.296], [-11.203, 4.871, 22.296], [-9.48, -0.003, 22.296], [-12.926, 2.434, 22.296], [-11.203, -2.44, 22.296], [-14.65, -0.003, 22.296], [-12.926, -4.878, 22.296], [-16.373, -2.44, 22.296]]}, "structure_relaxed_by_DFT": {"cell_angstrom": [[-6.893, 4.874, 0.0], [-6.893, -9.748, 0.0], [0.0, 0.0, 27.796]], "elements": ["Mo", "Mo", "Mo", "Mo", "Mo", "Mo", "Mo", "Mo", "Mo", "Mo", "Mo", "Mo", "Mo", "Mo", "Mo", "Mo", "Mo", "Mo", "Si", "Si", "Si", "Si", "Si", "Si", "Mo", "Mo", "Mo", "Mo", "Mo", "Mo", "Mo", "Mo", "Mo", "Mo", "Mo", "Mo", "Mo", "Mo", "Mo", "Mo", "Mo", "Mo", "Si", "Si", "Si", "Si", "Si", "Si", "Mo", "Mo", "Mo", "Mo", "Mo", "Mo", "Mo", "Mo", "Mo", "Mo", "Mo", "Mo", "Mo", "Mo", "Mo", "Mo", "Mo", "Mo", "Si", "Si", "Si", "Si", "Si", "Si", "Cr", "Cr", "Cr", "Cr", "Cr", "Cr", "Cr", "Cr", "Cr", "Cr", "Cr", "Cr", "Cr", "Cr", "Cr", "Cr", "Cr", "Cr", "Cr", "Cr", "Cr", "Cr", "Cr", "Cr", "Cr", "Cr", "Cr", "Cr", "Cr", "Cr", "Cr", "Cr", "Cr", "Cr", "Cr", "Cr", "Cr", "Cr", "Cr", "Cr", "Cr", "Cr", "Cr", "Cr", "Cr", "Cr", "Cr", "Cr", "Cr", "Cr", "Cr", "Cr", "Cr", "Cr", "Cr", "Cr", "Cr", "Cr", "Cr", "Cr", "Cr", "Cr", "Cr", "Cr"], "positions_angstrom": [[-9.692, -2.466, 5.5], [-9.692, -7.34, 5.5], [-2.799, -2.466, 5.5], [-7.54, -4.854, 5.501], [-0.647, 0.02, 5.501], [-7.54, 0.02, 5.501], [-12.064, -3.655, 6.388], [-5.171, 1.219, 6.388], [-5.171, -3.655, 6.388], [-5.169, -6.092, 6.397], [-12.062, -6.092, 6.397], [-5.169, -1.218, 6.397], [-7.81, -2.436, 6.957], [-7.81, -7.31, 6.957], [-7.81, 2.439, 6.957], [-9.422, -4.875, 6.958], [-2.529, -0.001, 6.958], [-9.422, -0.001, 6.958], [-6.9, -4.874, 8.002], [-0.007, 0.001, 8.002], [-6.9, 0.001, 8.002], [-10.332, -2.438, 8.001], [-10.332, -7.312, 8.001], [-3.439, -2.438, 8.001], [-6.081, -7.311, 8.815], [-6.081, 2.437, 8.815], [-6.081, -2.437, 8.815], [-11.152, -4.874, 8.815], [-4.259, -0.0, 8.815], [-4.259, -4.874, 8.815], [-8.616, -3.656, 9.665], [-1.723, 1.218, 9.665], [-8.616, 1.218, 9.665], [-8.616, -1.218, 9.665], [-8.616, -6.093, 9.665], [-1.723, -1.218, 9.665], [-11.211, -2.424, 10.536], [-4.328, 2.429, 10.553], [-4.322, -2.442, 10.557], [-12.914, -4.888, 10.536], [-6.017, 0.005, 10.556], [-6.011, -4.866, 10.553], [-10.332, -4.874, 11.384], [-3.429, 0.002, 11.414], [-3.439, -4.863, 11.432], [-6.9, -7.312, 11.384], [-6.9, 2.426, 11.432], [-6.91, -2.44, 11.414], [-9.408, -2.422, 12.254], [-9.388, -7.313, 12.241], [-2.512, -2.433, 12.269], [-7.844, -4.873, 12.241], [-0.931, -0.015, 12.254], [-7.827, -0.004, 12.268], [-12.063, -3.656, 13.011], [-5.157, 1.209, 13.161], [-5.182, -3.646, 13.161], [-5.198, -6.072, 13.092], [-12.035, -6.114, 13.092], [-5.17, -1.219, 13.055], [-7.612, -2.445, 14.103], [-7.523, -7.322, 14.056], [-7.617, 2.452, 14.15], [-9.71, -4.864, 14.056], [-2.728, 0.007, 14.103], [-9.616, -0.015, 14.15], [-7.1, -4.882, 14.612], [0.032, 0.017, 14.572], [-6.968, -0.015, 14.626], [-10.371, -2.455, 14.572], [-10.132, -7.304, 14.612], [-3.372, -2.423, 14.626], [-8.617, 1.218, 16.44], [-12.063, 3.655, 16.241], [-10.329, -1.182, 16.595], [-13.767, 1.268, 16.613], [-12.063, -3.656, 16.253], [-15.51, -1.219, 16.463], [-13.798, -6.13, 16.595], [-17.253, -3.706, 16.613], [-9.407, 3.659, 16.542], [-6.021, 1.278, 16.474], [-11.213, 1.158, 16.474], [-7.827, -1.223, 16.542], [-12.897, -1.242, 16.438], [-9.374, -3.648, 16.488], [-14.752, -3.664, 16.488], [-11.229, -6.07, 16.438], [-10.35, 2.432, 18.542], [-6.884, 0.004, 18.542], [-12.062, -0.007, 18.58], [-8.614, -2.43, 18.6], [-13.782, -2.448, 18.527], [-10.344, -4.864, 18.527], [-15.513, -4.882, 18.6], [-12.064, -7.305, 18.58], [-7.753, 2.426, 18.592], [-11.21, 4.857, 18.558], [-9.48, 0.01, 18.592], [-12.916, 2.453, 18.558], [-11.203, -2.454, 18.549], [-14.639, -0.01, 18.571], [-12.923, -4.858, 18.549], [-16.381, -2.428, 18.571], [-8.617, 1.218, 20.642], [-12.063, 3.655, 20.642], [-10.34, -1.219, 20.642], [-13.787, 1.218, 20.642], [-12.063, -3.656, 20.642], [-15.51, -1.219, 20.642], [-13.787, -6.093, 20.642], [-17.233, -3.656, 20.642], [-9.478, 3.655, 20.642], [-6.032, 1.218, 20.642], [-11.202, 1.218, 20.642], [-7.755, -1.219, 20.642], [-12.925, -1.219, 20.642], [-9.478, -3.656, 20.642], [-14.648, -3.656, 20.642], [-11.202, -6.093, 20.642], [-10.34, 2.436, 22.725], [-6.894, -0.001, 22.725], [-12.063, -0.001, 22.725], [-8.617, -2.438, 22.725], [-13.787, -2.438, 22.725], [-10.34, -4.875, 22.725], [-15.51, -4.875, 22.725], [-12.063, -7.312, 22.725], [-7.755, 2.436, 22.725], [-11.202, 4.873, 22.725], [-9.478, -0.001, 22.725], [-12.925, 2.436, 22.725], [-11.202, -2.438, 22.725], [-14.648, -0.001, 22.725], [-12.925, -4.875, 22.725], [-16.372, -2.438, 22.725]]}, "notes_on_the_results": {"warnings": ["Some of the ceramic's atoms have moments in the joined cell, so its bare slab was relaxed with spin too, from those moments. That lowered it by 0.02 J/m², with moments that ended at up to 0.33 μB. The work to part allows for this, though only roughly, since the two cells' moments needn't be arranged alike. The ceramic's surface energy doesn't."]}, "run_times": ["search of a film's placings with PET-MAD (136 atoms): 118 s on 16 vCPUs (AMD EPYC).", "r²SCAN+rVV10 relaxation of a slab in our DFT code (136 atoms): 2,330 s on 60 vCPUs (AMD EPYC).", "r²SCAN+rVV10 relaxation of a slab in our DFT code (136 atoms): 789 s on 60 vCPUs (AMD EPYC).", "r²SCAN+rVV10 relaxation of a slab in our DFT code, 5 runs (64 to 72 atoms): 54 to 425 s each on 16 vCPUs (AMD EPYC, Intel Xeon).", "r²SCAN+rVV10 relaxation of a slab in our DFT code (72 atoms): 2,239 s on 16 vCPUs (AMD EPYC)."]}